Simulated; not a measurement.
{"material": "amorphous SiO₂/largely crystalline HfO₂ with an oxide layer of 75% In and 25% Mg", "family": "dipole layers between amorphous silica and largely crystalline hafnia", "design": {"dopant": "Mg", "codopant": "In", "share": 75}, "added_cations_1e14_per_cm2": {"In": 5.44, "Mg": 1.81}, "method": "Learned potentials made this structure. NEP89 quenched the two films, and PET-MAD relaxed them, and then, with every mass set to 25 u, melted the middle of the stack at 5000 K, held it at 3200 K for 4.5 ps, cooled it to 1400 K in 9 ps and then to 100 K, and relaxed it. r²SCAN at 500 eV (PAW, Γ point, dipole correction) then relaxed it for up to 12 steps, towards 0.12 eV/Å. Atoms tagged 0 stayed where the potentials put them, and those tagged 2 moved as one body. The undoped stacks' and crystalline oxides' values were calculated beforehand in the DFT code, with the same PAW files. A threshold shift is the vacuum step of a blank, which is the same stack with a layer of HfO₂, less this stack's.", "check_against_measurements": "This method missed its check: for six elements, differences between mean shifts were 0.32 V off, where 0.25 was allowed and predicting no change gives 0.44. That supports a large change's direction, and not its size. The other quantities are unchecked. No measured shift was compared for In.", "limits": "There is no silicon channel, gate metal or fixed charge, and the layer was put at the interface by hand. The potentials have no explicit long-range electrostatics. PET-MAD's energies favour large dipoles more than r²SCAN's do, so it probably exaggerates differences between layers. The slab's free faces can set its gap. The melt's height is fixed by an assumed volume for each oxide, which the added thickness mostly repeats.", "note": "This is one small glass. Its step scatters from glass to glass by 0.6 to 1.2 V, depending on the layer, so only the mean of many is a prediction. A state's shares are as the DFT code divides it among the atoms, and another division would give other shares.", "zero_of_the_shifts": "The blank only adds HfO₂ to HfO₂, which should shift nothing, yet its vacuum step lies 0.26 ± 0.05 V from that of the stack with no layer, for an unknown cause. So the zero of these shifts is unsure by about that much, and those from the blank were mostly more negative than the measured ones.", "threshold_shift_of_all_cells_V": {"mean": -0.276, "standard_error": 0.065, "cells": 128, "mean_from_the_stack_with_no_layer": -0.012}, "r2SCAN": {"vacuum_step_hafnia_less_silica_eV": -0.276, "slab_gap_eV": 2.745, "highest_filled_state_shares": {"O": 0.94, "Si": 0.0, "Hf": 0.05, "In": 0.01, "Mg": 0.0}, "lowest_empty_state_shares": {"O": 0.53, "Si": 0.08, "Hf": 0.01, "In": 0.38, "Mg": 0.01}, "threshold_shift_V": -0.52, "largest_force_left_eV_per_angstrom": 0.087, "dopants": {"In": {"effective_coordination_number": 5.06, "oxygen_bond_angstrom": 2.148, "share_of_its_oxygens_on_Si": 0.32, "share_of_its_oxygens_on_Hf": 0.79}, "Mg": {"effective_coordination_number": 4.4, "oxygen_bond_angstrom": 2.014, "share_of_its_oxygens_on_Si": 0.38, "share_of_its_oxygens_on_Hf": 0.62}}, "Si_O_Si_bridges": 43, "oxygens_on_one_Si": 10, "O_O_bonds": 0}, "structure_from_the_learned_potentials": {"cell_angstrom": [10.5, 10.5, 29.0], "elements": "O Si O O Si O O O Si O O O Si Si O O Si O O Si Si Si O O O O O O O Si Si O O Si O Si Si O Si O O O O O O O Si O O Si O Si O Si O Si O O O Si O O O Si O O Si Si O O O O O O Hf O O Hf O Hf O Hf O O Hf O O O O O O Hf O O Hf Hf O O Hf O Hf O O O O O O Hf Hf Hf O Hf O Hf Hf O Hf O O O O Hf O O O Hf Hf O O Hf O O O Hf O O Hf O O O Hf O O O O O In O O Mg In O O O O Mg In In O O In In O", "tags": "1110100111100111100000000110110111001101000010001111101001101001000010112221222212112121221121211111221121111122211211221122122112221211122212211111111111111111111", "positions_angstrom": [[0.638, 8.96, 12.172], [10.367, 10.346, 11.531], [5.997, 6.208, 9.281], [5.727, 4.44, 7.495], [4.057, 8.318, 11.775], [9.86, 3.636, 6.095], [4.069, 10.345, 7.834], [7.676, 7.904, 10.79], [5.205, 1.092, 16.377], [6.885, 3.912, 9.894], [7.889, 8.94, 13.346], [3.89, 1.062, 5.491], [5.192, 7.603, 6.279], [6.264, 1.153, 11.02], [1.182, 4.51, 10.087], [3.293, 5.691, 9.259], [1.677, 5.873, 9.375], [2.062, 2.992, 5.844], [9.553, 6.292, 6.253], [6.739, 4.906, 8.652], [4.602, 10.347, 6.288], [10.162, 10.208, 6.721], [0.714, 2.523, 8.031], [4.682, 3.587, 5.407], [3.867, 2.398, 7.75], [10.023, 0.564, 12.896], [2.485, 1.762, 12.539], [0.279, 1.008, 5.924], [9.034, 2.449, 9.382], [8.483, 8.652, 9.577], [3.622, 2.554, 6.13], [1.332, 7.203, 10.271], [5.013, 1.583, 11.964], [6.97, 8.725, 12.057], [6.201, 0.14, 6.456], [4.479, 6.776, 9.123], [1.273, 7.444, 11.85], [0.494, 1.167, 10.541], [4.22, 1.172, 8.776], [3.195, 1.232, 10.056], [7.399, 4.626, 5.519], [4.439, 8.884, 5.581], [8.222, 4.952, 7.966], [5.248, 6.187, 5.484], [5.703, 1.282, 9.475], [1.017, 6.368, 7.96], [5.783, 4.693, 5.902], [9.318, 7.638, 8.589], [0.326, 6.281, 12.463], [9.81, 4.982, 12.61], [3.565, 9.863, 11.894], [3.563, 0.948, 11.646], [5.278, 0.475, 17.853], [8.778, 4.847, 6.419], [6.607, 10.131, 11.32], [7.301, 9.563, 6.959], [8.658, 9.953, 6.18], [0.222, 3.697, 13.136], [5.501, 8.087, 12.474], [10.303, 7.266, 7.344], [7.55, 2.057, 11.44], [10.142, 0.188, 8.275], [4.367, 7.405, 7.65], [8.193, 3.235, 10.529], [7.586, 9.566, 8.561], [0.325, 8.695, 6.691], [10.347, 1.604, 9.042], [0.586, 2.57, 6.416], [9.154, 4.322, 11.237], [6.732, 8.081, 6.556], [9.383, 9.699, 10.463], [4.236, 7.942, 10.214], [8.664, 9.416, 21.579], [5.165, 6.694, 21.778], [1.666, 8.168, 23.164], [6.546, 8.311, 19.381], [3.407, 1.772, 23.587], [10.412, 0.331, 22.057], [5.158, 4.164, 21.581], [10.412, 5.58, 22.064], [0.952, 2.214, 19.025], [5.167, 8.167, 23.168], [1.681, 4.909, 17.845], [0.82, 2.359, 15.776], [6.913, 0.33, 22.065], [3.653, 8.619, 18.126], [6.911, 1.769, 23.593], [10.415, 5.054, 19.944], [10.415, 9.463, 23.531], [1.663, 6.693, 21.776], [3.287, 5.991, 16.067], [8.37, 4.9, 15.457], [1.662, 1.444, 21.772], [5.423, 2.716, 16.544], [8.659, 2.916, 23.168], [0.009, 9.359, 14.488], [3.34, 10.465, 20.0], [6.867, 0.232, 20.002], [8.466, 9.606, 19.418], [3.443, 5.512, 19.938], [1.659, 2.915, 23.165], [6.918, 9.463, 23.541], [1.181, 7.663, 18.56], [6.418, 8.045, 16.534], [3.415, 7.023, 23.587], [3.275, 3.528, 14.957], [8.846, 7.988, 18.275], [6.882, 6.92, 18.02], [0.054, 1.445, 17.491], [5.135, 9.761, 19.373], [10.412, 1.768, 23.589], [3.413, 5.58, 22.062], [8.664, 6.694, 21.777], [4.742, 4.608, 15.953], [1.674, 9.444, 19.382], [8.662, 1.446, 21.775], [8.645, 4.367, 19.311], [10.367, 5.51, 15.797], [3.417, 9.466, 23.539], [10.416, 7.021, 23.592], [1.698, 10.335, 14.607], [10.301, 7.164, 17.03], [5.17, 9.414, 21.582], [5.163, 1.442, 21.779], [6.986, 5.529, 19.904], [8.666, 8.167, 23.165], [6.912, 5.579, 22.066], [6.899, 3.106, 18.984], [1.163, 8.136, 15.822], [3.412, 0.33, 22.062], [6.903, 4.212, 23.542], [1.669, 9.415, 21.578], [10.384, 10.211, 19.925], [5.159, 2.918, 23.167], [6.63, 0.666, 15.689], [8.726, 0.466, 17.954], [1.844, 3.859, 19.507], [8.654, 4.166, 21.584], [6.917, 7.02, 23.593], [1.66, 4.164, 21.582], [5.219, 4.125, 19.466], [10.405, 4.212, 23.538], [3.408, 4.215, 23.539], [3.663, 3.017, 19.192], [8.389, 2.973, 15.352], [9.298, 3.077, 17.903], [1.328, 3.075, 11.481], [9.52, 0.221, 15.464], [5.241, 5.458, 17.858], [9.797, 1.94, 14.415], [7.56, 9.318, 15.427], [2.806, 7.461, 12.418], [8.623, 5.386, 13.556], [6.426, 5.262, 15.298], [3.897, 0.604, 15.604], [2.488, 1.685, 14.681], [2.719, 9.464, 16.279], [1.612, 4.43, 15.816], [8.391, 5.584, 17.528], [1.425, 10.424, 17.652], [3.061, 6.56, 18.104], [7.533, 2.086, 17.214], [9.232, 8.024, 15.542]]}, "structure_after_r2SCAN": {"cell_angstrom": [10.5, 10.5, 29.0], "elements": "O Si O O Si O O O Si O O O Si Si O O Si O O Si Si Si O O O O O O O Si Si O O Si O Si Si O Si O O O O O O O Si O O Si O Si O Si O Si O O O Si O O O Si O O Si Si O O O O O O Hf O O Hf O Hf O Hf O O Hf O O O O O O Hf O O Hf Hf O O Hf O Hf O O O O O O Hf Hf Hf O Hf O Hf Hf O Hf O O O O Hf O O O Hf Hf O O Hf O O O Hf O O Hf O O O Hf O O O O O In O O Mg In O O O O Mg In In O O In In O", "tags": "1110100111100111100000000110110111001101000010001111101001101001000010112221222212112121221121211111221121111122211211221122122112221211122212211111111111111111111", "positions_angstrom": [[0.599, 9.02, 12.021], [10.298, 10.39, 11.49], [5.997, 6.211, 9.262], [5.727, 4.44, 7.495], [4.034, 8.296, 11.795], [9.86, 3.636, 6.095], [4.069, 10.345, 7.834], [7.626, 7.895, 10.74], [4.756, 0.789, 15.976], [6.923, 3.951, 9.916], [7.992, 8.819, 13.266], [3.89, 1.062, 5.491], [5.192, 7.603, 6.279], [6.205, 1.15, 11.06], [1.221, 4.476, 10.062], [3.3, 5.685, 9.232], [1.684, 5.847, 9.366], [2.062, 2.992, 5.844], [9.553, 6.292, 6.253], [6.739, 4.906, 8.652], [4.602, 10.347, 6.288], [10.162, 10.208, 6.721], [0.714, 2.523, 8.031], [4.682, 3.587, 5.407], [3.867, 2.398, 7.75], [9.804, 0.655, 12.762], [2.317, 1.646, 12.464], [0.279, 1.008, 5.924], [8.984, 2.391, 9.351], [8.469, 8.649, 9.569], [3.622, 2.554, 6.13], [1.32, 7.154, 10.272], [4.918, 1.595, 11.952], [6.967, 8.694, 12.043], [6.201, 0.14, 6.456], [4.479, 6.776, 9.123], [1.208, 7.499, 11.823], [0.474, 1.192, 10.523], [4.22, 1.172, 8.776], [3.169, 1.171, 10.019], [7.399, 4.626, 5.519], [4.439, 8.884, 5.581], [8.222, 4.952, 7.966], [5.248, 6.187, 5.484], [5.692, 1.28, 9.491], [1.017, 6.368, 7.96], [5.783, 4.693, 5.902], [9.318, 7.638, 8.589], [0.091, 6.479, 12.465], [9.712, 5.059, 12.599], [3.553, 9.838, 11.897], [3.484, 0.916, 11.62], [4.906, 0.213, 17.484], [8.778, 4.847, 6.419], [6.579, 10.14, 11.39], [7.301, 9.563, 6.959], [8.658, 9.953, 6.18], [0.304, 3.975, 13.193], [5.491, 8.069, 12.483], [10.303, 7.266, 7.344], [7.485, 2.075, 11.456], [10.142, 0.188, 8.275], [4.367, 7.405, 7.65], [8.197, 3.193, 10.525], [7.586, 9.566, 8.561], [0.325, 8.695, 6.691], [10.347, 1.604, 9.042], [0.586, 2.57, 6.416], [9.294, 4.167, 11.222], [6.732, 8.081, 6.556], [9.312, 9.739, 10.425], [4.226, 7.918, 10.232], [8.044, 9.249, 21.297], [4.545, 6.526, 21.496], [1.046, 8.0, 22.882], [5.984, 8.126, 19.125], [2.787, 1.605, 23.306], [9.792, 0.164, 21.776], [4.538, 3.997, 21.299], [9.792, 5.413, 21.783], [0.538, 2.117, 18.655], [4.547, 8.0, 22.886], [0.843, 5.01, 17.529], [0.252, 2.111, 15.62], [6.293, 0.162, 21.783], [3.185, 8.435, 17.852], [6.291, 1.602, 23.311], [9.776, 4.876, 19.644], [9.795, 9.296, 23.249], [1.043, 6.526, 21.494], [2.74, 5.679, 15.822], [7.792, 4.703, 15.172], [1.042, 1.276, 21.49], [4.972, 2.407, 16.187], [8.039, 2.749, 22.887], [-0.522, 8.965, 14.374], [2.784, 10.327, 19.701], [6.299, 0.046, 19.722], [7.864, 9.319, 19.181], [2.815, 5.372, 19.668], [1.039, 2.748, 22.883], [6.298, 9.296, 23.259], [0.713, 7.502, 18.434], [5.972, 7.775, 16.302], [2.795, 6.856, 23.306], [2.742, 3.22, 14.799], [8.346, 7.6, 18.212], [6.387, 6.681, 17.815], [-0.488, 1.168, 17.286], [4.577, 9.589, 19.078], [9.792, 1.601, 23.307], [2.793, 5.413, 21.781], [8.044, 6.526, 21.495], [4.212, 4.29, 15.735], [1.096, 9.307, 19.145], [8.042, 1.279, 21.494], [8.0, 4.1, 19.104], [9.777, 5.251, 15.528], [2.797, 9.298, 23.257], [9.796, 6.854, 23.31], [1.167, 9.998, 14.436], [9.865, 6.748, 16.973], [4.55, 9.247, 21.301], [4.543, 1.275, 21.497], [6.371, 5.335, 19.648], [8.046, 8.0, 22.884], [6.292, 5.412, 21.784], [6.193, 2.914, 18.765], [0.678, 7.779, 15.71], [2.792, 0.162, 21.78], [6.283, 4.044, 23.26], [1.049, 9.247, 21.296], [9.773, 10.134, 19.573], [4.539, 2.75, 22.885], [6.144, 0.382, 15.237], [7.982, -0.01, 17.538], [1.184, 3.856, 19.14], [8.034, 3.999, 21.302], [6.297, 6.852, 23.311], [1.04, 3.997, 21.3], [4.58, 4.012, 19.175], [9.785, 4.044, 23.256], [2.788, 4.047, 23.257], [3.023, 3.184, 18.388], [7.899, 2.777, 15.25], [8.639, 2.587, 17.954], [1.214, 3.111, 11.546], [9.123, -0.067, 15.341], [4.73, 5.323, 17.574], [9.2, 1.622, 14.35], [7.255, 9.2, 15.615], [2.741, 7.464, 12.415], [8.315, 5.256, 13.299], [5.832, 4.928, 14.911], [3.405, 0.3, 15.307], [1.928, 1.378, 14.535], [2.221, 9.185, 16.041], [1.055, 4.215, 15.498], [7.797, 5.213, 17.278], [0.909, 10.205, 17.382], [2.559, 6.402, 17.784], [6.893, 1.807, 17.089], [8.75, 7.726, 15.559]]}, "run_times": ["melt and quench of 2 cells with the learned potential PET-MAD, 64 runs (163 atoms): 2,043 to 5,865 s each on 4 vCPUs (AMD EPYC, Intel Xeon).", "r²SCAN relaxation, 128 runs (163 atoms): 87 to 713 s each on 16 vCPUs (AMD EPYC, Intel Xeon).", "HSE06 single point, 4 runs (163 atoms): 634 to 851 s each on 16 vCPUs (AMD EPYC, Intel Xeon)."]}